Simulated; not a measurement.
{"material": "amorphous Si₈₅Ge₁₅ oxide", "family": "silicate glasses and oxynitrides", "design": {"base": "Si", "second": "Ge", "second_percent": 15, "third": null, "third_percent": 0, "fourth": null, "fourth_percent": 0, "nitrogen": 0}, "nominal_atomic_percent": {"Ge": 5.0, "O": 66.67, "Si": 28.33}, "method": "One cell of this glass, which learned potentials quenched from the melt and DFT then relaxed. One cell's values scatter about the glass's. Springs kept the hot anions from pairing. So fast a quench leaves more disorder than a real glass has, and the composition may really crystallise or unmix. VASP then calculated the cells in r²SCAN+rVV10 at one k-point, without spin. A cell counts as relaxed if no force is over 0.15 eV/Å. A learned potential proposes how the ions follow a strain or a field, and directions in which it slides are pinned. That can leave one cell's modulus a fifth too high. The moduli are Voigt's averages, an upper bound. Neighbours are counted within 1.32 times the cation's usual distance to its three nearest anions, and their means are over the cations. The mean bond length averages each kind of bond's median. The formation energy is from the elements' crystals and molecules, whose runs had their own cutoff and k-meshes, with no correction. The electrons' responses are plain r²SCAN's. The spectrum is of independent electrons on a finer mesh, with the empty bands raised by HSE06's shift. Tauc's line is fitted where α is 30,000 to 100,000 per cm, and no gap is given where it ends well below the cells' lowest transitions. The index is at 633 nm, from ε∞ in a finite field, with that spectrum's dispersion.", "check_against_measurements": {"summary": "Against measurements on dense films and bulk glasses of oxides and oxynitrides, this method's mean error, and its root-mean-square error in a change, were: density 1% low and 5% (45 cases); Young's modulus 18% low and 21% (29 cases); index 1% high and 3% (34 cases); dielectric constant κ 3% low and 37% (76 cases); Tauc gap 13% low and 23% (31 cases, and 1 with no value). Over amorphous materials of all sorts, they were 1% high and 2% for 50 bond lengths, and 1% high and 13% for 53 coordination numbers. No formation energy or thermal conductivity was compared.", "properties": {"density": {"bar": "met", "least_change_taken_as_resolved": "12%"}, "Young's modulus": {"bar": "missed, with an error in a change of 21% (23% among films), against a bar of 11% and 64% for predicting no change", "least_change_taken_as_resolved": "26%"}, "refractive index": {"bar": "missed, with an error in a change of 4.1% among films, against a bar of 3.5% and 19% for predicting no change", "least_change_taken_as_resolved": "7%"}, "dielectric constant κ": {"bar": "missed, with an error in a change of 37% (45% among films), against a bar of 15% and 90% for predicting no change", "least_change_taken_as_resolved": "57%"}, "Tauc gap": {"bar": "missed, with an error in a change of 23%, against a bar of 9% and 39% for predicting no change", "least_change_taken_as_resolved": "26%"}, "mean bond length": {"bar": "missed, with an error in a change of 2.7% among films, against a bar of 2% and 22% for predicting no change", "least_change_taken_as_resolved": "4%"}, "mean coordination number": {"bar": "missed, with an error in a change of 13% (15% among films), against a bar of 10% and 69% for predicting no change", "least_change_taken_as_resolved": "17%"}}}, "atoms_in_the_cell": {"Ge": 5, "O": 66, "Si": 28}, "density_g_per_cm3": 2.318, "youngs_modulus_gpa": 58.256, "mean_coordination": 4.061, "mean_bond_length_angstrom": 1.641, "formation_energy_ev_per_atom": -2.783, "static_dielectric_constant": 3.879, "refractive_index": 1.461, "tauc_gap_ev": 5.947, "bulk_modulus_gpa": 32.74, "shear_modulus_gpa": 24.204, "electronic_dielectric_constant": 2.112, "hse06_gap_between_levels_at_gamma_ev": 6.297, "failures": [], "structure_from_the_learned_potential": {"cubic_cell_side_angstrom": 11.68, "positions_angstrom": {"Ge": [[3.494, 6.346, 8.198], [6.712, 7.368, 11.151], [7.56, 8.518, 2.509], [4.481, 5.521, 11.04], [2.883, 1.707, 4.111]], "O": [[2.067, 8.441, 1.307], [2.36, 9.926, 6.253], [4.718, 3.782, 10.578], [2.809, 5.124, 7.152], [0.285, 9.511, 11.182], [10.031, 5.766, 2.653], [2.89, 2.79, 0.585], [5.465, 10.818, 9.392], [6.963, 10.147, 2.373], [10.348, 8.153, 9.618], [6.511, 7.826, 3.709], [4.976, 7.254, 11.021], [10.407, 10.747, 9.358], [1.482, 1.844, 3.012], [8.766, 4.407, 0.881], [0.196, 3.606, 4.465], [7.526, 7.297, 6.965], [9.21, 8.313, 3.008], [4.933, 0.22, 2.393], [9.448, 2.645, 6.68], [9.793, 6.872, 5.767], [9.647, 0.006, 6.941], [2.326, 2.517, 5.544], [0.814, 5.628, 8.752], [9.543, 6.096, 8.229], [0.612, 3.554, 7.136], [6.024, 11.075, 0.171], [9.161, 1.21, 4.539], [4.247, 1.112, 10.807], [1.241, 4.487, 11.281], [11.523, 7.444, 3.961], [3.206, 5.806, 9.811], [5.451, 2.475, 1.068], [1.155, 7.113, 10.978], [7.079, 8.631, 9.976], [5.843, 9.038, 7.626], [10.754, 5.662, 10.549], [8.096, 4.865, 6.471], [6.694, 1.37, 10.207], [2.678, 7.817, 7.71], [7.178, 2.801, 7.993], [8.384, 6.325, 10.544], [4.643, 9.585, 4.791], [5.109, 7.234, 5.724], [7.897, 10.585, 8.495], [7.178, 2.724, 5.366], [0.88, 9.494, 8.594], [3.501, 5.361, 0.817], [5.242, 6.486, 8.13], [3.312, 0.175, 4.767], [10.902, 3.27, 2.068], [8.113, 3.606, 10.226], [0.535, 5.889, 6.083], [1.553, 4.367, 2.255], [6.952, 1.691, 3.022], [9.02, 1.266, 9.175], [4.424, 9.506, 1.644], [7.518, 7.75, 0.955], [0.284, 8.389, 6.388], [2.41, 9.747, 3.516], [8.694, 3.607, 3.395], [11.213, 7.758, 1.352], [4.332, 2.46, 3.489], [11.556, 1.375, 5.806], [6.471, 5.427, 11.542], [3.869, 7.604, 3.284]], "Si": [[5.035, 8.06, 4.337], [2.292, 4.28, 0.822], [7.756, 2.253, 9.407], [7.954, 3.283, 6.664], [0.704, 5.689, 10.372], [7.957, 4.814, 11.255], [5.424, 1.754, 2.514], [0.74, 2.746, 5.748], [0.759, 8.226, 0.397], [0.605, 3.24, 2.936], [8.022, 2.288, 4.05], [9.617, 4.263, 2.248], [1.19, 5.05, 7.291], [4.327, 2.556, 11.559], [9.244, 11.474, 8.506], [1.569, 8.9, 7.244], [5.94, 7.519, 7.084], [9.95, 1.264, 5.977], [11.342, 9.471, 9.672], [3.16, 8.81, 2.41], [11.378, 7.15, 5.545], [6.574, 9.74, 8.89], [5.59, 0.246, 10.55], [10.478, 7.319, 2.724], [9.804, 6.644, 9.707], [5.584, 10.629, 1.653], [8.753, 6.276, 6.836], [3.152, 10.273, 4.876]]}}, "structure_relaxed_by_dft": {"cubic_cell_side_angstrom": 11.648, "positions_angstrom": {"Ge": [[3.496, 6.314, 8.191], [6.714, 7.363, 11.109], [7.541, 8.502, 2.508], [4.482, 5.518, 11.029], [2.891, 1.719, 4.108]], "O": [[2.047, 8.438, 1.306], [2.37, 9.909, 6.251], [4.692, 3.779, 10.538], [2.818, 5.076, 7.157], [0.254, 9.505, 11.165], [10.011, 5.745, 2.667], [2.884, 2.798, 0.609], [5.428, 10.786, 9.356], [6.943, 10.135, 2.386], [10.315, 8.127, 9.584], [6.473, 7.781, 3.674], [4.976, 7.259, 10.99], [10.365, 10.713, 9.316], [1.484, 1.841, 3.013], [8.738, 4.405, 0.885], [0.169, 3.593, 4.464], [7.511, 7.28, 6.935], [9.187, 8.286, 3.019], [4.889, 0.222, 2.376], [9.426, 2.627, 6.635], [9.79, 6.846, 5.749], [9.62, 11.635, 6.899], [2.328, 2.541, 5.534], [0.809, 5.625, 8.732], [9.499, 6.058, 8.206], [0.593, 3.54, 7.133], [6.002, 11.044, 0.167], [9.15, 1.187, 4.498], [4.211, 1.107, 10.773], [1.243, 4.495, 11.28], [11.52, 7.433, 3.946], [3.191, 5.813, 9.813], [5.444, 2.464, 1.046], [1.138, 7.117, 10.936], [7.077, 8.62, 9.924], [5.803, 9.003, 7.593], [10.717, 5.641, 10.528], [8.076, 4.847, 6.414], [6.659, 1.371, 10.175], [2.687, 7.781, 7.68], [7.156, 2.806, 7.96], [8.342, 6.311, 10.514], [4.641, 9.551, 4.777], [5.087, 7.187, 5.708], [7.855, 10.566, 8.436], [7.153, 2.683, 5.337], [0.893, 9.459, 8.591], [3.506, 5.371, 0.847], [5.249, 6.441, 8.119], [3.329, 0.194, 4.775], [10.879, 3.26, 2.053], [8.093, 3.596, 10.198], [0.571, 5.871, 6.057], [1.555, 4.374, 2.286], [6.94, 1.659, 2.987], [8.985, 1.261, 9.132], [4.423, 9.459, 1.649], [7.522, 7.76, 0.941], [0.293, 8.37, 6.383], [2.408, 9.745, 3.513], [8.668, 3.587, 3.384], [11.169, 7.723, 1.34], [4.337, 2.475, 3.478], [11.544, 1.35, 5.785], [6.437, 5.408, 11.537], [3.819, 7.569, 3.292]], "Si": [[5.007, 8.016, 4.324], [2.296, 4.291, 0.853], [7.724, 2.249, 9.374], [7.93, 3.268, 6.623], [0.703, 5.681, 10.352], [7.917, 4.795, 11.232], [5.41, 1.75, 2.494], [0.736, 2.738, 5.743], [0.743, 8.218, 0.397], [0.6, 3.233, 2.938], [8.002, 2.257, 4.02], [9.593, 4.251, 2.246], [1.196, 5.029, 7.279], [4.305, 2.554, 11.518], [9.208, 11.44, 8.462], [1.583, 8.878, 7.236], [5.922, 7.481, 7.063], [9.936, 1.243, 5.937], [11.306, 9.449, 9.646], [3.142, 8.787, 2.412], [11.374, 7.13, 5.528], [6.54, 9.718, 8.846], [5.555, 0.245, 10.516], [10.456, 7.299, 2.725], [9.771, 6.619, 9.676], [5.564, 10.6, 1.651], [8.732, 6.253, 6.8], [3.158, 10.258, 4.874]]}}, "run_times": ["melt and quench on the learned potential PET-MAD-S 1.6 (with VASP's single points, to correct its pressure), 6 runs (99 atoms): 6,805 to 8,438 s each on 4 vCPUs (AMD EPYC).", "r²SCAN+rVV10 relaxation in VASP, 6 runs (99 atoms): 420 to 980 s each on 16 vCPUs (AMD EPYC).", "r²SCAN response to a field in VASP, 4 runs (99 atoms): 1,297 to 1,953 s each on 16 vCPUs (AMD EPYC).", "r²SCAN+rVV10 force constants in VASP, 4 runs (99 atoms): 643 to 1,640 s each on 16 vCPUs (AMD EPYC).", "r²SCAN+rVV10 elastic constants in VASP, 6 runs (99 atoms): 1,588 to 2,943 s each on 16 vCPUs (AMD EPYC).", "HSE06 levels in VASP, 4 runs (99 atoms): 151 to 218 s each on 16 vCPUs (AMD EPYC).", "r²SCAN optical spectrum in VASP, 4 runs (99 atoms): 483 to 1,256 s each on 16 vCPUs (AMD EPYC, Intel Xeon).", "r²SCAN response to a field in VASP (again, by damped steps, as the Born charges had missed their sum rule), 3 runs (99 atoms): 1,747 to 2,815 s each on 16 vCPUs (AMD EPYC, Intel Xeon)."]}